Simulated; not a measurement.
{"formula": "LiN3", "space_group": "C2/m", "property": "dielectric response", "method": {"name": "r²SCAN perturbation theory, at 0 K", "program": "dft", "known_error": "In our tests against measurements, in r²SCAN, electronic permittivities of main-group and closed-shell compounds were typically 4% too high (65 crystals), and static ones under 20 were 4% off (85, mostly measured at room temperature)."}, "notes": ["The indices and the reflectance, at normal incidence, hold well below the gap and above the vibrations, and the polarisability is by Clausius and Mossotti's relation. A single permittivity is a mean over directions, and the single index and the reflectance follow from the mean electronic permittivity. The principal indices are listed lowest first, and the birefringence is their spread.", "Tensors have x along a and y in the plane of a and b, and a Born tensor is that of the atom at its site's listed position, with a row for each direction of the field. An element's sites are numbered in the structure's order.", "The listed frequencies are harmonic, at Γ and transverse, with each degenerate set given once. Stability away from Γ wasn't calculated.", "The remaining notes are on the crystal's structure and ground state.", "r²SCAN makes azides too stable beside N₂. So an azide can seem stable though the real one would release energy by giving off N₂.", "The gap in r²SCAN is typically 20 to 30% too narrow, by our tests."], "values": {"static_permittivity": 9.16, "electronic_permittivity": 2.76, "ionic_permittivity": 6.4, "refractive_index": 1.66, "principal_refractive_indices": [1.458, 1.484, 1.99], "birefringence": 0.532, "reflectance_below_the_gap": 0.062, "electronic_polarisability_Å3_per_formula_unit": 3.78, "static_permittivity_tensor": [[6.6, 0, 0.36], [0, 7.56, 0], [0.36, 0, 13.3]], "electronic_permittivity_tensor": [[2.32, 0, 0.43], [0, 2.13, 0], [0.43, 0, 3.85]], "born_charges_e": [{"site": "Li", "mean": 1.32, "tensor": [[1.09, 0, 0.23], [0, 1.08, 0], [0.01, 0, 1.78]]}, {"site": "N1", "mean": 1.06, "tensor": [[0.37, 0, 0.73], [0, 0.06, 0], [0.94, 0, 2.77]]}, {"site": "N2", "mean": -1.19, "tensor": [[-0.73, 0, -0.48], [0, -0.57, 0], [-0.47, 0, -2.27]]}], "infrared_active_frequencies_cm-1": [204, 216, 297, 652, 657, 2215], "permittivity_that_each_adds": [1.79, 1.8, 2.66, 0.02, 0.03, 0.1], "other_optical_frequencies_cm-1": [115, 181, 1406], "highest_polar_longitudinal_frequency_cm-1": 2302}, "measured": ["Measured: highest zone-centre phonon 2092 cm⁻¹ (infrared-active asymmetric azide stretch)."], "structure": {"cell": {"a": 5.541, "b": 3.296, "c": 4.849, "beta": 105.03}, "sites": [["Li", "2a", 0, 0, 0], ["N", "2d", 0, 0.5, 0.5], ["N", "4i", 0.3849, 0, 0.2605]], "relaxed_in": "r²SCAN", "starting_structure": "a calculated one from the Materials Project"}, "ground_state": {"method": "r²SCAN", "program": "dft", "energy_above_hull_meV_per_atom": 52, "magnetic_order": "none"}, "notes_on_the_results": {"notes": ["Of the 6.40 that the ions add to the mean permittivity, 2.66 comes from the vibration at 297 cm⁻¹ (kinetic energy 85% Li and 15% N), 1.80 from that at 216 cm⁻¹ (86% Li and 14% N) and 1.79 from that at 204 cm⁻¹ (86% Li and 14% N). The polar vibrations' mean frequency, weighted by what each adds and taken over inverse squares, is 239 cm⁻¹.", "The lowest optical vibration's kinetic energy is 100% N, and the highest one's 100% N.", "The structure's symmetry forbids piezoelectricity."]}, "run_times": {"this_property": ["r²SCAN DFPT Γ-point phonons, permittivity and Born charges with their ground state (4 atoms, 196 k-points, further k-points of its own for the field's response): 13 s on 4 vCPUs (AMD EPYC)."]}}